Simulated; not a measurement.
{"formula": "BiCuGe2O6", "space_group": "C2/c", "property": "refractive index and optical absorption", "method": {"name": "r²SCAN with spin–orbit coupling, by independent particles, with the shift that would give HSE06's gap without the coupling, and without excitons, local fields or phonons", "program": "dft", "known_error": "In our tests it missed 15 measured gaps of compounds of Tl, Pb or Bi by 0.4 eV on average, mostly too low, and eight refractive indices were 4% too high."}, "notes": ["Each transition is smeared by 0.1 eV, which limits how well an onset is placed.", "The remaining notes are on the crystal's structure and ground state.", "r²SCAN binds monovalent Cu in oxides too weakly against divalent Cu and the metal, by about 0.1 eV for each Cu atom in our test against measurement. So it makes Cu₂O unstable against CuO and Cu, though the real one is stable.", "r²SCAN puts Cu's and Ag's filled d levels too high, so such a compound's gap is typically 0.8 to 1.5 eV too narrow, and can close.", "With spin–orbit coupling a gap in r²SCAN is usually too narrow, so it needn't be nearer the real one than the gap without."], "structure": {"cell": {"a": 10.411, "b": 10.05, "c": 5.644, "beta": 110.71}, "sites": [["Bi", "4e", 0, 0.1213, 0.25], ["Cu", "4e", 0, 0.7239, 0.25], ["Ge", "8f", 0.1924, 0.4272, 0.2037], ["O", "8f", 0.1263, 0.2724, 0.0824], ["O", "8f", 0.1278, 0.0557, 0.6659], ["O", "8f", 0.1343, 0.4517, 0.4614]], "relaxed_in": "r²SCAN", "starting_structure": "a calculated one from the Alexandria database"}, "values": {"refractive_index_at_long_wavelengths": 2.07, "electronic_permittivity": 4.28, "refractive_index_at_589_nm": 2.19, "refractive_index_at_589_nm_by_polarisation": {"at 31° from a": 2.08, "along b": 2.21, "at 10° from c": 2.28}, "birefringence_at_long_wavelengths": 0.114, "birefringence_at_589_nm": 0.205, "abbe_number": null, "onset_of_direct_absorption_at_1_per_μm_eV": 2.4, "onset_above_band_gap_eV": 0.04, "onset_of_direct_absorption_at_10_per_μm_eV": 3.36, "direct_absorption_at_589_nm_per_μm": 0, "efficiency_of_an_ideal_solar_cell_0.5_μm_thick_by_direct_absorption_percent": 13.6}, "ground_state": {"method": "r²SCAN", "program": "dft", "energy_above_hull_meV_per_atom": 105, "magnetic_order": "none"}, "notes_on_the_results": {"notes": ["Every transition is moved up by 1.13 eV, which without the coupling would make the least direct gap 2.72 eV, as in HSE06. The coupling narrows r²SCAN's least direct gap by 0.33 eV, to 1.27 eV, which the shift makes 2.40 eV. It narrows r²SCAN's band gap by 0.32 eV, and the same change turns the 2.67 eV in HSE06 into 2.35 eV.", "Some polarisation reaches 1 per μm at 2.40 eV, and at 2.77 eV all of them do, a spread of 0.37 eV. The first polarisation lies at 12° from c and the last at 41° from a, 82° apart.", "Up to 9 eV, the mean ε₂, smoothed by 0.1 eV, has peaks of 1.3 at 3.4 eV, 3.8 at 5.1 eV, 3.9 at 6.3 eV and 3.7 at 8.1 eV.", "The mean index rises by 0.1454 from 656 to 486 nm, for an Abbe number of 8.2, which doesn't count, since the crystal absorbs at or near those wavelengths.", "Sunlight (AM1.5G) offers 8.1 mA/cm² above the band gap of 2.35 eV, of which a film 500 nm thick on a mirror, with no reflection at its front, absorbs 7.2. With only the radiative loss of a perfect absorber with that gap, a film's efficiency would be 13.6%.", "Without the coupling, by the same functional and shift, absorption would reach 1 per μm at 2.72 eV, which is 0.05 eV above its band gap of 2.67 eV; the spread between polarisations would be 0.55 eV; the index at 589 nm would be 2.11; a film's efficiency would be 7.7%."]}, "run_times": {"this_property": ["r²SCAN single point (20 atoms, 36 k-points): 12 s on 4 vCPUs (AMD EPYC).", "HSE06 single point with band energies (20 atoms, 36 k-points, bands at 7 k-points): 31 s on 16 vCPUs (AMD EPYC).", "r²SCAN+SOC single point with band energies (20 atoms, 36 k-points, with a search for the band edges over many further k-points): 17 s on 16 vCPUs (AMD EPYC).", "r²SCAN+SOC single point with independent-particle optics (20 atoms, 147 k-points, 1,176-point k-mesh for the optics, 316 bands): 12 min on 16 vCPUs (AMD EPYC).", "r²SCAN single point with independent-particle optics (20 atoms, 147 k-points, 1,176-point k-mesh for the optics, 158 bands): 79 s on 16 vCPUs (AMD EPYC).", "r²SCAN single point with independent-particle optics (20 atoms, 60 k-points, 30-point k-mesh for the optics, 158 bands, k·p interpolation between the k-points): 65 s on 4 vCPUs (AMD EPYC).", "Together these used 3.7 vCPU-hours."]}}